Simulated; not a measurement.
{"formula": "BaFe(PO4)(OH)", "space_group": "P2_12_12_1", "property": "orbital make-up of the electronic states", "method": {"name": "r²SCAN+U (U = 2.5 eV on Fe), with Löwdin's projections of the states", "program": "our DFT code", "known_error": "In our tests on eleven compounds of Cr to Ni, VASP's U, which acts on other orbitals than our DFT code's, gave the d states 1 to 9 points more of the valence edge, in one made the lowest empty state another band's, and moved the d states' centre up by up to 0.4 eV and the anion's p down by up to 0.6 in the five where those were compared, while another choice of orbitals often changes a share by 10 to 60% of itself."}, "notes": ["Our DFT code projects the states on free atoms' orbitals, made orthogonal by Löwdin's method, and our own script averages over energy, so counts and shares are approximate.", "A shell's centre is the mean energy of the middle 80% of its filled states, over all its element's atoms, and its marks are the means around their 10% and 90% points. Its count includes its share of the bonds, so a formally empty shell has one too.", "What a shell has below the lowest energy that is counted, as in the 2s bands of N, O and F, is left out, so its count can be short.", "Energies are from the valence-band top, and states are counted down to −12 eV, or −17 for Ba 5p. A shell may have gaps between its marks, so its centre is a mean and needn't be a level. Weight in a distant band can pull a mark far out, and the centre too.", "The U lowers the filled states of the shell that it acts on and raises the empty ones, so these figures depend on its size.", "The shares of the highest filled and the lowest empty state are means over any states that are degenerate with them. Those within 0.3 eV can differ, since a flatter band nearby can outweigh that state.", "The rest of the states lies in shells that aren't named, such as most elements' outer s, or in no orbital, as between the atoms. Most metals' empty p shells aren't projected on, so their neighbours' counts and shares take in part of that weight.", "The empty d shell of Ba is projected on for the shares, and not for the counts.", "The d shell of Ba is wide enough to take in part of the neighbours' states, so its weight in the filled states can be too high.", "These states are calculated without spin–orbit coupling, which would split Ba 5p.", "The remaining notes are on the crystal's structure and ground state.", "In our tests on oxides, the gap in r²SCAN with a U missed measured ones by 0.5 eV on average, and was about as often too wide as too narrow.", "r²SCAN+U can choose the wrong magnetic order, or give one to a crystal that really has none."], "caution": "The crystal's structure or ground state is in some doubt; see the notes after the results.", "values": {"filled_shells": {"Ba 5p": {"electrons_per_atom": 5.9, "centre_eV": -11.78, "lower_mark_eV": -11.9, "upper_mark_eV": -10.6}, "Fe 3d": {"electrons_per_atom": 6.2, "centre_eV": -3.17, "lower_mark_eV": -5.9, "upper_mark_eV": -0.3}, "H 1s": {"electrons_per_atom": 0.3, "centre_eV": -7.07, "lower_mark_eV": -8.4, "upper_mark_eV": -4.8}, "P 3p": {"electrons_per_atom": 1.1, "centre_eV": -6.41, "lower_mark_eV": -7.4, "upper_mark_eV": -4.1}, "O 2p": {"electrons_per_atom": 5.2, "centre_eV": -4.12, "lower_mark_eV": -7.5, "upper_mark_eV": -2.0}}, "shares_within_0.3_eV_of_the_valence_band_top_percent": {"Fe 3d": 90, "O 2p": 7, "Ba 5d": 1, "the rest": 2}, "shares_within_0.3_eV_of_the_conduction_band_bottom_percent": {"Fe 3d": 86, "O 2p": 4, "Ba 5d": 3, "P 3p": 1, "the rest": 5}, "shares_of_the_highest_filled_state_percent": {"Fe 3d": 90, "O 2p": 8, "the rest": 2}, "shares_of_the_lowest_empty_state_percent": {"Fe 3d": 51, "Ba 5d": 7, "O 2p": 4, "P 3p": 1, "the rest": 37}}, "structure": {"cell": {"a": 5.291, "b": 8.756, "c": 9.589}, "sites": [["Ba", "4a", 0.0154, 0.2516, 0.1993], ["Fe", "4a", 0.0234, 0.4629, 0.586], ["H", "4a", 0.0209, 0.2602, 0.858], ["P", "4a", 0.0109, 0.0779, 0.5906], ["O", "4a", -0.0448, 0.6821, 0.5723], ["O", "4a", 0.0494, 0.7462, 0.8721], ["O", "4a", 0.0717, 0.5446, 0.0612], ["O", "4a", 0.1414, 0.479, 0.8065], ["O", "4a", 0.2028, 0.952, 0.1078]], "relaxed_in": "r²SCAN+U (U = 2.5 eV on Fe)", "starting_structure": "a calculated one from the Materials Project"}, "ground_state": {"method": "r²SCAN+U", "program": "our DFT code", "energy_above_hull_meV_per_atom": 7, "magnetic_order": "antiferromagnetic"}, "notes_on_the_results": {"notes": ["The highest energy at which Ba 5p holds most of the states is −11.57 eV, and the next band begins 2.05 eV above that.", "The remaining notes are on the crystal's structure and ground state.", "The electrons with a U may settle in several states, and this is the lowest that a search found in this cell."]}, "run_times": {"this_property": ["Our DFT code, r²SCAN+U single point with density of states, 2 runs (72 atoms, 3×3×3 k-mesh, 252-point k-mesh for the density of states, spin-polarised): 25 to 26 min each on 16 vCPUs (AMD EPYC).", "Of these, the runs added for the analysis of the shells (methods run: r²SCAN+U) used 6.8 vCPU-hours.", "Of these, the runs added for the analysis of the band edges (methods run: r²SCAN+U) used 6.9 vCPU-hours.", "A calculation may also rest on runs that weren't added for it."]}}